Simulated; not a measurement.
{"formula": "ZrRh3", "space_group": "Pm-3m", "property": "relaxed structure and ground state", "method": {"name": "AM05", "program": "VASP 6.6.1", "in_general": "The crystal is relaxed with density functional theory in VASP, a plane-wave PAW code, using AM05, a GGA functional, with spin. DFT starts from a learned potential's guess (PET-MAD or PET-OMat) where that lies near the starting structure, and from the starting structure too where the guess goes far. A few collinear magnetic orders are tried wherever a moment survives, and the relaxation keeps the starting symmetry unless such an order lowers it. All this is at 0 K, for perfectly ordered crystals, without zero-point energy, spin–orbit coupling, a Hubbard U or long-range dispersion forces. VASP gives the energies, forces and stresses, and our own optimiser moves the atoms and the cell, with the stress corrected for the finite cutoff."}, "values": {"volume_Å3_per_atom": 14.81, "density_g_per_cm3": 11.21, "band_gap_eV": 0.0, "magnetic_order": "none"}, "structure": {"cell": {"a": 3.899}, "sites": [["Zr", "1a", 0, 0, 0], ["Rh", "3c", 0, 0.5, 0.5]], "relaxed_in": "AM05", "starting_structure": "a measured one from the Crystallography Open Database", "before_relaxation": {"space_group": "Pm-3m", "cell": {"a": 3.92}, "sites": [["Zr", "1a", 0, 0, 0], ["Rh", "3c", 0, 0.5, 0.5]]}}, "measured": ["Measured at an unlisted temperature: a = 3.920 Å (Institute of Physics Conference Series 37, 85, 1978; COD 1539035). The relaxed volume is 1.6% smaller."], "notes_on_the_results": {"notes": ["Relaxed ZrRh₃: space group Pm-3m, 4 atoms in the primitive cell, 14.81 Å³ per atom, 11.21 g/cm³", "Neighbours: Zr has 12 Rh at 2.76 Å [cuboctahedron]. Rh has 4 Zr at 2.76 Å and 8 Rh at 2.76 Å [cuboctahedron]. The shortest Zr–Zr distance is 3.90 Å.", "Elemental Zr couldn't be calculated in AM05, so there is no formation energy.", "Magnetism: no moments. No lower state came from starting with parallel spins.", "Band gap (AM05): none, so it is a metal. The density of states at the Fermi level, averaged over about 0.1 eV, is 0.86 per eV per atom."]}, "run_times": {"this_calculation": ["VASP, AM05 single point, 3 runs (4 atoms, light settings): from 13 s (500 k-points) to 24 s (500 k-points, spin-polarised) on 16 vCPUs, summing to 57 s.", "The learned potential PET-OMat, finite-difference Hessian to precondition DFT's relaxation, 2 runs (4 atoms): 10 to 14 s each on 4 vCPUs (Intel Xeon).", "VASP, AM05 relaxation, 2 runs (4 atoms, 3 steps): 40 s (500 k-points) and 65 s (2,048 k-points) on 16 vCPUs.", "VASP, AM05 single point with band energies (4 atoms, 686 k-points, bands at 85 k-points): 24 s on 16 vCPUs (Intel Xeon).", "Together these used 51 vCPU-minutes."]}}